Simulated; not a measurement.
{"formula": "TiAu", "space_group": "Pmma", "property": "a calculation that gave no result", "of": {"calculation": "magnetocrystalline anisotropy", "settings": {"functional": "r2SCAN", "self-consistent": false}}, "method": {"name": "magnetocrystalline anisotropy, for the crystal as relaxed in r²SCAN", "program": "dft"}, "notes": ["The remaining notes are on the crystal's structure and ground state.", "r²SCAN can give a metal moments that are too large, or that the real one lacks, and can choose the wrong order."], "structure": {"cell": {"a": 4.604, "b": 2.975, "c": 4.924}, "sites": [["Ti", "2e", 0.25, 0, 0.1806], ["Au", "2f", 0.25, 0.5, 0.6762]], "relaxed_in": "r²SCAN", "starting_structure": "a calculated one from the Materials Project"}, "ground_state": {"method": "r²SCAN", "program": "dft", "energy_above_hull_meV_per_atom": 0, "magnetic_order": "antiferromagnetic"}, "notes_on_the_results": {"notes": ["The anisotropy is not settled, since the spins' response to spin–orbit coupling could not be solved."]}, "run_times": {"this_calculation": ["r²SCAN single point with force-theorem magnetic anisotropy, stopped by an error (8 atoms, 320 k-points, spin-polarised): 28 s on 16 vCPUs (Intel Xeon)."]}}